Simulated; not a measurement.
{"reaction": "[Hf(C₃H₂O₄)₂(H₂O)₃] ⇌ [Hf(C₃H₂O₄)₂(OH)(H₂O)₂]⁻ + H⁺", "what": "Loss of a proton from Hf(IV) with 2 × malonate, at a net charge of 0", "ligand": {"name": "malonate", "as_a_neutral_molecule": "C₃H₄O₄", "SMILES_without_its_movable_protons,_and_with_its_donors_numbered": "[O-:1]C(=[O:2])CC([O-:3])=[O:4]"}, "about": "An equilibrium in water at 25 °C and infinite dilution, of the sort that decides what wet etches, cleans and polishes dissolve and keep in solution. A complex here has one central atom, and is given in its lowest form found, with whatever number of bound waters that has. Ions and ligands are crossed to fill series, so many of these species would really precipitate, polymerise or react further, or form too slowly to be seen, and none of that is considered.", "series": ["Loss of a proton from M(IV) with 2 × malonate, at a net charge of 0", "Loss of a proton from Hf(IV) with 2 × L, at a net charge of 0", "Loss of a proton from Hf(IV) with n × malonate, at a net charge of 0", "Loss of a proton from Hf(IV) with 2 × malonate, at a net charge of q"], "method": {"solvent": "There are two models of the water, both inside a continuum. The fuller one gives each solute 12 explicit outer waters, beyond any that are bound to its centre. The other has no outer waters. The continuum has no hydrogen bonds, and hydrates small or highly charged ions too weakly, so without outer waters a reaction that neutralises charge is often too favourable by many powers of ten.", "structures": "The learned potential OrbMol-v2, with a cheap continuum and corrections from DFT, searched the number of bound waters, the donors, the protons' places, the shape and the conformation. The lowest forms were then relaxed in B3LYP-D4 by PySCF, in C-PCM water with SMD's radii, with def2-SVP on H to F, def2-TZVP on heavier atoms (less the main groups' f functions), and diffuse functions on N, chalcogens and halogens. They were ranked by their free energy in ωB97M-V, the main method, less 8 kJ/mol for each bound water, which is our estimate of its gain from outer waters. The lowest was given outer waters, as were any close second and any likely form with one or two more bound waters, which may last only among outer ones. The lowest of those was then taken, by that method and the potential's vibrations, or by DFT's own where those were in doubt. It's used in every method. The model with no outer waters uses the form from which that cluster was begun, which needn't be its own lowest. Except under its clusters, a species is described below as it is with no outer waters.", "outer_waters": "The learned potential searched about 250 arrangements of the outer waters on that form, and B3LYP-D4 relaxed the whole of the likeliest cluster in which the solute keeps its protons and ligands. Its vibrations are from one-sided differences of DFT's forces, less the potential's estimate of their anharmonic error. A solute X has the chemical potential of X(H₂O)₁₂, less that of (H₂O)₁₂ at a twelfth of the liquid's concentration. One minimum so stands for the liquid's many arrangements. Bound waters may come off as it relaxes, which leaves more than 12 outer ones, and those further ones are subtracted at water's own chemical potential. The solute's conformation isn't searched again among the waters, so it may keep an inner hydrogen bond that they would really open. A free ligand, or an ion with only water's ligands, usually has the mean of two or three independent searches. Any CCSD(T) value with outer waters is ωB97M-V's, plus what CCSD(T) changes in the reaction without them, in which each proton is for this counted as H₃O⁺ less H₂O. There is none if a species has another form among the waters.", "free_energies": "All methods share the terms for nuclear motion: a rigid rotor with B3LYP-D4's unscaled harmonic vibrations, from differences of its forces, with Grimme's free-rotor entropy for modes under about 100 cm⁻¹. Small imaginary wavenumbers, which waters' nearly free turns often give, count as real. The terms include the spin's multiplicity and the symmetry number, which for a complex and its clusters is that of its donors on the nearest ideal polyhedron, halved if it's chiral and its ligand isn't. A linear complex has the whole molecule's, if that is larger. Other forms, conformers and orbital degeneracy aren't counted. Solutes are at 1 mol/L, and water is the pure liquid.", "stand_ins": "So it searched again, with a closed-shell element standing in for the centre, for the outer waters of [Hf(C₃H₂O₄)₂(H₂O)₃], and for the forms and outer waters of [Hf(C₃H₂O₄)₂(OH)(H₂O)₂]⁻. DFT relaxed both results with the real element, and the second was taken if it was clearly lower or a new form.", "energies": "Final energies are single points by PySCF, in the def2-TZVPD basis with density fitting, in SMD's continuum of water at 25 °C, with SMD18's radii for Br and I and at least 2 Å for each metal. Elements past Kr have def2's scalar-relativistic core potentials, and there is no other relativity, no spin–orbit coupling and no counterpoise correction. The second continuum is C-PCM, with 1.2 times the van der Waals radii (1.32 Å for H, and at least 2.4 Å for metals) and no surface tensions. The values in a vacuum are on the same structures. There most ions with two or more negative charges don't bind their last electrons, which only the basis holds in.", "water": "With outer waters, a water molecule's chemical potential is the step from (H₂O)₁₂ to (H₂O)₁₃, by the means of about 16 searches of each. Without them, it's that of one molecule in the continuum, at 55.34 mol/L.", "protons": "With outer waters, the proton's chemical potential is calculated, as the step from (H₂O)₁₂ to H⁺(H₂O)₁₂. Without them it isn't calculated: its hydration free energy is −1112.5 kJ/mol, which Tissandier and colleagues derived from measurements (as given by Kelly, Cramer and Truhlar, J. Phys. Chem. B 111, 408).", "properties": "Charges, spins and Wiberg's bond orders are of ωB97M-V's orbitals in SMD, in intrinsic atomic orbitals that are built on the free atoms' Hartree–Fock orbitals. The frontier levels are that calculation's too, where the lowest empty one is often a diffuse state, and the dipole is about the centre of mass.", "tests": "Of 464 species that were searched again with twice the starts, 13 came out over 14 kJ/mol lower with outer waters, which is 2.5 powers of ten in a constant, and 13 as much higher. The largest fall was 25 kJ/mol. Of 925 searches of outer waters on ions that had several, 1 ended over 25 kJ/mol above their middle one, or the lower of two. Such a stray is left out, but wouldn't be noticed in a complex with a ligand, which nearly always has only one. In 189 reactions with no outer waters, ωB97M-V/def2-QZVPPD was 2.9 kJ/mol from the main method on average (4.2% of their free energies' mean size). In 189 reactions with no outer waters, ωB97M-V by Psi4 was 0.9 kJ/mol from the main method on average (1.3% of their free energies' mean size).", "runs": "The runs below include those on rival forms, whose warnings needn't apply to the forms that are used."}, "results": [{"model": "with 12 outer waters", "equation": "[Hf(C₃H₂O₄)₂(H₂O)₃] ⇌ [Hf(C₃H₂O₄)₂(OH)(H₂O)₂]⁻ + H⁺", "known_error": "Against 183 pKa values of complexes and oxoacids that were measured, or follow from measured constants, ωB97M-V's values with 12 outer waters were 1.6 powers of ten off on average (26% of their mean size), with a mean error of −0.3. The other methods' average misses were: PBE0-D3(BJ) 2.2, r²SCAN-D4 2.6, CCSD(T) 2.1 (on 81). Between like-charged cases that differ only in the ion or the ligand, the 1548 changes were off by 55% of their measured mean size, and 90% of the 1221 of a power of ten or more had the right sign. Within one oxidation state, the 563 changes were off by 80% of their measured mean size, and 85% of the 362 of a power of ten or more had the right sign. The check of ωB97M-V, whose marks were 2 powers of ten, 50% and 85%, was missed. For the 50 with this case's charges, the mean error was −1.0, with a standard deviation of 2.2. Too few have this ion or this ligand to give an error for those.", "scatter": "Independent searches of one solute's outer waters scatter by about 6 kJ/mol, which here is a standard deviation of about 1.4 in the value.", "pKa": {"ωB97M-V": 4.2, "PBE0-D3(BJ)": 3.4, "r²SCAN-D4": 3.8}, "agreement": "The 3 methods agree in sign, and span 0.8, or 19% of ωB97M-V's value. They share the structures and the model of the water, whose errors aren't in that spread."}, {"model": "with no outer waters", "equation": "[Hf(C₃H₂O₄)₂(H₂O)₃] ⇌ [Hf(C₃H₂O₄)₂(OH)(H₂O)₂]⁻ + H⁺", "known_error": "Against 184 pKa values of complexes and oxoacids that were measured, or follow from measured constants, ωB97M-V's values with no outer waters were 3.7 powers of ten off on average (61% of their mean size), with a mean error of −1.6. The other methods' average misses were: PBE0-D3(BJ) 3.7, r²SCAN-D4 3.6, LC-ωPBE-D3(BJ) 3.8, CCSD(T) 4.3 (on 98). Between like-charged cases that differ only in the ion or the ligand, the 1583 changes were off by 91% of their measured mean size, and 87% of the 1256 of a power of ten or more had the right sign. Within one oxidation state, the 564 changes were off by 118% of their measured mean size, and 85% of the 363 of a power of ten or more had the right sign. The check of ωB97M-V, whose marks were 2 powers of ten, 50% and 85%, was missed. For the 51 with this case's charges, the mean error was −1.4, with a standard deviation of 3.9. Too few have this ion or this ligand to give an error for those.", "pKa": {"ωB97M-V": -1.4, "PBE0-D3(BJ)": 1.4, "r²SCAN-D4": 0.0, "LC-ωPBE-D3(BJ)": 1.5}, "agreement": "The 4 methods differ in sign, and span 2.9, or 207% of ωB97M-V's value. They share the structures and the model of the water, whose errors aren't in that spread.", "in_another_continuum": {"ωB97M-V in C-PCM": -5.0}}], "free_energy's_parts_kJ_per_mol": {"ωB97M-V energy in a vacuum": 1140.6, "ωB97M-V SMD solvation": 14.7, "the protons' cited hydration": -1112.5, "B3LYP-D4 nuclear motion, with spin and symmetry": -50.7, "total with no outer waters": -7.9, "ωB97M-V change to the model with outer waters": 31.6, "total with 12 outer waters": 23.8}, "species": [{"species": "[Hf(C₃H₂O₄)₂(H₂O)₃]", "spin": "singlet", "coordination_number": 7, "shape": "distorted pentagonal bipyramidal", "opposite_each_other": ["H₂O and carboxyl O of C₃H₂O₄"], "bonds_to_the_centre": [{"donor": "carboxyl O of C₃H₂O₄", "B3LYP-D4_lengths_Å": [2.064, 2.097, 2.111, 2.131], "ωB97M-V_bond_orders": [0.64, 0.58, 0.56, 0.53]}, {"donor": "H₂O", "B3LYP-D4_lengths_Å": [2.247, 2.253, 2.267], "ωB97M-V_bond_orders": [0.37, 0.38, 0.37]}], "ωB97M-V_charges_e": {"Hf": 1.79, "C₃H₂O₄, on average": -1.23, "H₂O, on average": 0.22}, "most_positive_proton": {"on": "O", "ωB97M-V_charge_e": 0.451, "B3LYP-D4_bond_length_Å": 0.972}, "ωB97M-V_levels_eV": {"highest filled": -10.176, "lowest empty": 0.532}, "ωB97M-V_dipole_D": 23.87, "ωB97M-V_SMD_solvation_energy_kJ_per_mol": -346.8, "B3LYP-D4_zero_point_energy_kJ_per_mol": 478.7, "symmetry_number": 1, "searched": {"relaxations by the learned potential": 308, "constitutions ranked by DFT": 32, "forms that DFT began to relax": 9}, "other_forms": [{"form": "[Hf(C₃H₂O₄)(C₃H₃O₄)(OH)(H₂O)₂]", "spin": "singlet", "shape": "pentagonal bipyramidal", "donors": {"carboxyl O of C₃H₂O₄": 2, "carboxyl O of C₃H₃O₄": 2, "H₂O": 2, "OH": 1}, "the_ligands'_movable_protons_are_on": {"carboxyl O": 1}, "free_energy_above_it_with_no_outer_waters_kJ_per_mol": {"ωB97M-V": 4.1, "PBE0-D3(BJ)": 5.9, "r²SCAN-D4": 3.0, "LC-ωPBE-D3(BJ)": 6.9}}, {"form": "[Hf(C₃H₂O₄)(C₃H₃O₄)(OH)(H₂O)₃]", "spin": "singlet", "shape": "pentagonal bipyramidal", "donors": {"carboxyl O of C₃H₂O₄": 2, "carboxyl O of C₃H₃O₄": 1, "OH": 1, "H₂O": 3}, "the_ligands'_movable_protons_are_on": {"carboxyl O": 1}, "free_energy_above_it_with_no_outer_waters_kJ_per_mol": {"ωB97M-V": 13.1, "PBE0-D3(BJ)": 9.9, "r²SCAN-D4": 6.2, "LC-ωPBE-D3(BJ)": 15.2}}], "B3LYP-D4_harmonic_wavenumbers_cm⁻¹": "11 25 36 45 50 78 86 87 113 132 140 158 164 176 187 203 212 240 253 260 268 275 284 297 302 327 338 343 354 372 399 404 447 454 544 561 573 586 615 649 650 717 720 796 804 956 966 970 974 984 986 1168 1172 1293 1294 1305 1306 1368 1380 1390 1404 1539 1547 1568 1645 1648 1672 1684 3044 3047 3161 3164 3731 3735 3738 3813 3817 3823", "B3LYP-D4_atoms_Å": "Hf 0.000 0.000 0.000; O 1.123 1.591 -0.865; C 0.873 2.590 -1.651; O 1.734 3.409 -1.979; C -0.539 2.709 -2.215; C -1.691 2.321 -1.303; O -1.542 1.245 -0.577; O -2.729 2.978 -1.289; H -0.699 3.721 -2.602; H -0.580 2.013 -3.072; O -1.011 -0.285 1.815; C -1.721 -1.218 2.377; O -2.386 -1.019 3.394; C -1.664 -2.600 1.745; C -1.781 -2.632 0.229; O -1.127 -1.730 -0.440; O -2.448 -3.506 -0.325; H -2.419 -3.253 2.194; H -0.667 -3.011 1.987; O 0.351 -0.580 -2.163; O 1.678 -1.466 0.289; O 1.232 0.949 1.630; H 0.145 -1.489 -2.435; H 1.156 -0.303 -2.629; H 1.832 -2.175 -0.358; H 2.547 -1.187 0.624; H 1.295 0.532 2.506; H 2.097 1.336 1.418", "forms_compared_with_outer_waters": {"about": "Each is from its own search, and as DFT left it. Their free energies are by ωB97M-V and the learned potential's vibrations, and are unsure by about 10 kJ/mol. ", "forms": [{"form": "[Hf(C₃H₂O₄)₂(H₂O)₃]", "spin": "singlet", "shape": "capped trigonal prismatic", "donors": {"carboxyl O of C₃H₂O₄": 4, "H₂O": 3}, "free_energy_kJ_per_mol": 0}, {"form": "[Hf(C₃H₂O₄)₂(H₂O)₄]", "spin": "singlet", "shape": "square antiprismatic", "donors": {"carboxyl O of C₃H₂O₄": 4, "H₂O": 4}, "free_energy_kJ_per_mol": 22}, {"form": "[Hf(C₃H₂O₄)(C₃H₃O₄)(OH)(H₂O)₃]", "spin": "singlet", "shape": "pentagonal bipyramidal", "donors": {"carboxyl O of C₃H₂O₄": 2, "carboxyl O of C₃H₃O₄": 1, "OH": 1, "H₂O": 3}, "the_ligands'_movable_protons_are_on": {"carboxyl O": 1}, "free_energy_kJ_per_mol": 32}, {"form": "[Hf(C₃H₂O₄)(C₃H₃O₄)(OH)(H₂O)₂]", "spin": "singlet", "shape": "pentagonal bipyramidal", "donors": {"carboxyl O of C₃H₂O₄": 2, "carboxyl O of C₃H₃O₄": 2, "H₂O": 2, "OH": 1}, "the_ligands'_movable_protons_are_on": {"carboxyl O": 1}, "free_energy_kJ_per_mol": 47}]}, "its_clusters_with_outer_waters": [{"hydrogen_bonds_given_to_the_outer_waters": 6, "hydrogen_bonds_taken_from_them": 6, "ωB97M-V_charge_on_them_e": 0.24, "B3LYP-D4_bonds_to_the_centre_Å": {"carboxyl O of C₃H₂O₄": [2.099, 2.135, 2.14, 2.169], "H₂O": [2.169, 2.177, 2.233]}, "ωB97M-V_chemical_potential_less_that_with_no_outer_waters_kJ_per_mol": -60.3}], "the_first_cluster's_B3LYP-D4_atoms_Å": "Hf 0.000 0.000 0.000; O 0.797 1.729 -1.039; C 0.344 2.567 -1.907; O 1.074 3.398 -2.468; C -1.129 2.501 -2.285; C -2.091 2.069 -1.193; O -1.758 1.040 -0.481; O -3.156 2.672 -1.022; H -1.442 3.458 -2.714; H -1.195 1.738 -3.082; O -0.947 -0.307 1.888; C -1.977 -0.927 2.349; O -2.343 -0.824 3.529; C -2.780 -1.788 1.388; C -1.938 -2.518 0.361; O -1.068 -1.831 -0.292; O -2.112 -3.732 0.161; H -3.436 -1.094 0.834; H -3.411 -2.489 1.945; O 0.346 -0.630 -2.055; O 1.725 -1.251 0.408; O 1.050 1.260 1.514; H 0.106 -1.510 -2.448; H 1.023 -0.218 -2.678; H 1.924 -2.080 -0.140; H 1.943 -1.471 1.365; H 1.217 0.936 2.446; H 1.878 1.725 1.211; O 1.441 0.493 4.037; H 0.557 0.751 4.427; H 2.111 1.003 4.518; O -0.125 -4.737 -1.378; H -0.225 -5.696 -1.478; H -0.880 -4.429 -0.808; O -3.680 2.450 1.793; H -3.629 2.472 0.815; H -2.755 2.614 2.072; O 2.121 0.156 -3.797; H 2.597 -0.701 -3.808; H 2.758 0.851 -3.508; O -1.016 1.244 4.792; H -1.080 1.952 4.113; H -1.519 0.492 4.394; O 3.576 2.377 -3.045; H 4.115 2.296 -2.244; H 2.750 2.831 -2.750; O -1.009 2.969 2.568; H -0.293 2.506 2.085; H -0.747 3.902 2.595; O 2.297 -3.411 -0.931; H 2.559 -3.154 -1.843; H 1.473 -3.937 -1.047; O 2.714 -2.573 -3.586; H 3.194 -3.144 -4.205; H 1.758 -2.770 -3.725; O -0.005 -2.936 -3.380; H -0.716 -3.000 -4.034; H -0.131 -3.688 -2.746; O 3.128 2.470 0.348; H 3.894 1.882 0.258; H 2.581 2.297 -0.444; O 2.256 -1.853 2.918; H 1.927 -1.078 3.432; H 1.709 -2.601 3.201"}, {"species": "[Hf(C₃H₂O₄)₂(OH)(H₂O)₂]⁻", "spin": "singlet", "coordination_number": 7, "shape": "pentagonal bipyramidal", "opposite_each_other": ["OH and carboxyl O of C₃H₂O₄"], "bonds_to_the_centre": [{"donor": "carboxyl O of C₃H₂O₄", "B3LYP-D4_lengths_Å": [2.127, 2.141, 2.142, 2.174], "ωB97M-V_bond_orders": [0.51, 0.52, 0.52, 0.47]}, {"donor": "OH", "B3LYP-D4_lengths_Å": [1.987], "ωB97M-V_bond_orders": [0.89]}, {"donor": "H₂O", "B3LYP-D4_lengths_Å": [2.301, 2.305], "ωB97M-V_bond_orders": [0.34, 0.34]}], "ωB97M-V_charges_e": {"Hf": 1.7, "C₃H₂O₄, on average": -1.32, "H₂O, on average": 0.2, "OH": -0.44}, "most_positive_proton": {"on": "O", "ωB97M-V_charge_e": 0.438, "B3LYP-D4_bond_length_Å": 0.971}, "ωB97M-V_levels_eV": {"highest filled": -9.996, "lowest empty": 0.688}, "ωB97M-V_dipole_D": 11.1, "ωB97M-V_SMD_solvation_energy_kJ_per_mol": -332.1, "B3LYP-D4_zero_point_energy_kJ_per_mol": 445.3, "symmetry_number": 1, "searched": {"relaxations by the learned potential": 616, "constitutions ranked by DFT": 64, "forms that DFT began to relax": 18}, "other_forms": [{"form": "[Hf(C₃H₂O₄)₂(OH)(H₂O)]⁻", "spin": "singlet", "shape": "octahedral", "donors": {"carboxyl O of C₃H₂O₄": 4, "OH": 1, "H₂O": 1}, "free_energy_above_it_with_no_outer_waters_kJ_per_mol": {"ωB97M-V": -0.8, "PBE0-D3(BJ)": -8.3, "r²SCAN-D4": -0.6, "LC-ωPBE-D3(BJ)": -6.6}}], "B3LYP-D4_harmonic_wavenumbers_cm⁻¹": "17 27 38 60 72 76 83 84 101 117 147 163 175 181 188 197 207 214 240 250 255 258 270 297 310 321 337 357 375 400 409 442 450 544 561 576 601 606 649 653 714 718 802 807 958 968 969 973 982 984 1164 1171 1294 1298 1321 1331 1384 1390 1397 1421 1542 1549 1623 1632 1648 1662 3048 3049 3159 3164 3743 3744 3828 3830 3870", "B3LYP-D4_atoms_Å": "Hf 0.000 0.000 0.000; O 0.304 1.318 1.702; C -0.183 2.444 2.098; O 0.047 2.913 3.222; C -1.032 3.248 1.118; C -2.021 2.475 0.255; O -1.614 1.361 -0.262; O -3.146 2.938 0.042; H -0.322 3.722 0.417; H -1.555 4.049 1.652; O -2.426 -3.106 -1.771; C -1.796 -2.046 -1.698; O -1.235 -1.643 -0.604; C -1.681 -1.138 -2.913; C -0.293 -0.560 -3.145; O 0.331 -0.089 -2.113; O 0.188 -0.531 -4.282; H -2.350 -0.279 -2.727; H -2.031 -1.658 -3.811; O 1.388 1.708 -0.669; O -1.182 -0.815 1.803; O 1.578 -1.088 0.523; H 2.004 2.086 -0.021; H 1.890 1.539 -1.483; H -1.431 -1.753 1.758; H -0.810 -0.654 2.685; H 2.257 -1.102 1.208", "forms_compared_with_outer_waters": {"about": "Each is from its own search, and as DFT left it. Their free energies are by ωB97M-V and the learned potential's vibrations, and are unsure by about 10 kJ/mol. ", "forms": [{"form": "[Hf(C₃H₂O₄)₂(OH)(H₂O)₂]⁻", "spin": "singlet", "shape": "pentagonal bipyramidal", "donors": {"carboxyl O of C₃H₂O₄": 4, "H₂O": 2, "OH": 1}, "free_energy_kJ_per_mol": 0}, {"form": "[Hf(C₃H₂O₄)₂(OH)(H₂O)]⁻", "spin": "singlet", "shape": "octahedral", "donors": {"carboxyl O of C₃H₂O₄": 4, "OH": 1, "H₂O": 1}, "free_energy_kJ_per_mol": 13}]}, "its_clusters_with_outer_waters": [{"hydrogen_bonds_given_to_the_outer_waters": 4, "hydrogen_bonds_taken_from_them": 9, "ωB97M-V_charge_on_them_e": -0.18, "B3LYP-D4_bonds_to_the_centre_Å": {"carboxyl O of C₃H₂O₄": [2.127, 2.145, 2.158, 2.169], "OH": [2.028], "H₂O": [2.262, 2.267]}, "ωB97M-V_chemical_potential_less_that_with_no_outer_waters_kJ_per_mol": -35.7}], "the_first_cluster's_B3LYP-D4_atoms_Å": "Hf 0.000 0.000 0.000; O 0.902 1.333 1.455; C 0.558 2.451 1.982; O 0.780 2.720 3.176; C -0.108 3.481 1.084; C -1.229 2.977 0.186; O -1.207 1.760 -0.216; O -2.124 3.770 -0.163; H 0.674 3.859 0.401; H -0.467 4.331 1.676; O -3.130 -2.738 -0.909; C -2.417 -1.757 -1.167; O -1.807 -1.093 -0.251; C -2.229 -1.277 -2.592; C -0.774 -1.047 -2.964; O 0.007 -0.521 -2.094; O -0.385 -1.369 -4.103; H -2.730 -0.296 -2.669; H -2.697 -1.963 -3.306; O 1.630 1.164 -1.051; O -0.935 -0.431 2.020; O 1.323 -1.469 0.451; H 2.181 1.666 -0.431; H 2.259 0.672 -1.677; H -1.390 -1.310 2.092; H -0.397 -0.290 2.838; H 1.818 -1.461 1.306; O 0.985 -3.824 -3.203; H 0.596 -3.074 -3.687; H 1.642 -3.407 -2.594; O -0.909 -4.809 -1.454; H -1.704 -4.250 -1.484; H -0.288 -4.429 -2.125; O -2.096 -2.935 2.033; H -1.268 -3.380 1.702; H -2.633 -2.840 1.224; O 0.676 0.135 4.165; H 0.803 1.096 3.974; H 0.396 0.072 5.090; O -3.365 -4.287 4.074; H -2.909 -3.797 3.348; H -3.308 -3.697 4.840; O 2.760 -2.602 -1.478; H 2.243 -2.218 -0.712; H 3.454 -3.153 -1.086; O 0.165 -3.952 0.952; H 0.579 -3.085 0.728; H -0.183 -4.293 0.093; O 3.281 -0.137 -2.602; H 2.866 -0.196 -3.498; H 3.211 -1.050 -2.237; O -3.928 2.594 -1.939; H -4.596 3.271 -2.124; H -3.304 3.025 -1.309; O 1.979 -0.331 -5.004; H 1.133 -0.736 -4.688; H 2.367 -0.989 -5.600; O 2.598 -1.403 2.891; H 2.632 -2.281 3.299; H 1.954 -0.893 3.435; O -2.215 6.415 0.638; H -2.970 6.784 0.157; H -2.177 5.471 0.355"}], "run_times": ["a search by a learned potential (OrbMol-v2, with a cheap continuum), with single points and forces by B3LYP-D4 in C-PCM water in PySCF, 2 runs (36 to 37 atoms): 1,415 to 1,416 s each on 16 vCPUs (AMD EPYC).", "relaxation of the likeliest forms by B3LYP-D4 in C-PCM water, in PySCF, 3 runs (27 to 34 atoms): 1,045 to 1,593 s each on 16 vCPUs (AMD EPYC).", "a search by a learned potential (OrbMol-v2, with a cheap continuum), with single points by B3LYP-D4 in C-PCM water in PySCF (3 atoms): 18 s on 8 vCPUs (AMD EPYC).", "relaxation of the likeliest forms by B3LYP-D4 in C-PCM water, in PySCF (3 atoms): 17 s on 4 vCPUs (AMD EPYC).", "vibrations by B3LYP-D4 in C-PCM water, in PySCF (3 atoms): 5 s on 4 vCPUs (AMD EPYC).", "def2-TZVPD single points in PySCF, in four functionals in SMD water, and in ωB97M-V also in C-PCM and a vacuum (3 atoms): 11 s on 4 vCPUs (AMD EPYC).", "def2-TZVPD single points in PySCF, in four functionals in SMD water, and in ωB97M-V also in C-PCM and a vacuum, 10 runs (24 to 31 atoms): 784 to 1,504 s each on 8 vCPUs (AMD EPYC, Intel Xeon).", "vibrations by B3LYP-D4 in C-PCM water, in PySCF, 4 runs (24 to 28 atoms): 1,485 to 1,973 s each on 16 vCPUs (AMD EPYC, Intel Xeon).", "vibrations by B3LYP-D4 in C-PCM water, in PySCF (31 atoms): 1,447 s on 32 vCPUs (AMD EPYC).", "a search for forms with more bound waters by a learned potential (OrbMol-v2, with a cheap continuum), with single points by B3LYP-D4 in C-PCM water in PySCF, 2 runs (30 to 31 atoms): 116 to 137 s each on 8 vCPUs (Intel Xeon).", "a search of outer waters by a learned potential (OrbMol-v2, with a cheap continuum), 6 runs (60 to 67 atoms): 863 to 1,883 s each on 32 vCPUs (AMD EPYC, Intel Xeon).", "relaxation with outer waters by B3LYP-D4 in C-PCM water, in PySCF, 12 runs (60 to 67 atoms): 1,174 to 5,803 s each on 32 vCPUs (AMD EPYC, Intel Xeon).", "a search of outer waters by a learned potential (OrbMol-v2, with a cheap continuum), with a closed-shell stand-in for the centre, 6 runs (60 to 67 atoms): 1,223 to 2,389 s each on 32 vCPUs (AMD EPYC, Intel Xeon).", "def2-TZVPD single points in PySCF, in three functionals in SMD water, 5 runs (63 to 67 atoms): 691 to 1,361 s each on 60 vCPUs (AMD EPYC, Intel Xeon).", "vibrations with outer waters by B3LYP-D4 in C-PCM water, in PySCF, 8 runs (63 to 64 atoms): 3,118 to 8,394 s each on 32 vCPUs (AMD EPYC, Intel Xeon).", "a search by a learned potential (OrbMol-v2, with a cheap continuum and a closed-shell stand-in for the centre), with single points and forces by B3LYP-D4 in C-PCM water in PySCF (36 atoms): 1,734 s on 16 vCPUs (AMD EPYC).", "def2-TZVPD single points in PySCF, in three functionals in SMD water (60 atoms): 1,774 s on 32 vCPUs (AMD EPYC)."]}